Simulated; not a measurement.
{"formula": "Ca4CuAl3", "space_group": "Pmm2", "property": "electric field gradients and quadrupole couplings", "method": {"name": "r²SCAN", "program": "dft", "known_error": "In our tests on 74 crystals, 83 quadrupole couplings of various elements lay typically 10% from the measured ones, and within 25% four times in five, though small ones can be far off."}, "notes": ["The gradients are for atoms at rest. Vzz is the tensor's principal value of largest size. A coupling is the size of eQVzz/h, for the isotope's tabulated quadrupole moment Q (Stone, IAEA, INDC(NDS)-0833, 2021). A site's number counts its element's sites in the structure's order."], "caution": "Some of these results are doubtful; see the notes after them.", "structure": {"cell": {"a": 4.216, "b": 4.448, "c": 11.553}, "sites": [["Ca", "1a", 0, 0, 0], ["Ca", "1b", 0, 0.5, 0.3012], ["Ca", "1c", 0.5, 0, 0.5117], ["Ca", "1d", 0.5, 0.5, 0.7961], ["Cu", "1a", 0, 0, 0.6976], ["Al", "1b", 0, 0.5, 0.5994], ["Al", "1c", 0.5, 0, 0.2169], ["Al", "1d", 0.5, 0.5, 0.0847]], "relaxed_in": "r²SCAN", "starting_structure": "a calculated one from the Alexandria database"}, "values": {"sites": {"Ca1": {"Vzz_1e21_V_per_m2": -0.56, "asymmetry": 0.58, "isotope": "43Ca", "quadrupole_coupling_size_MHz": 0.551, "highest_NQR_line_MHz": 0.114}, "Ca2": {"Vzz_1e21_V_per_m2": -0.45, "asymmetry": 0.97, "isotope": "43Ca", "quadrupole_coupling_size_MHz": 0.44, "highest_NQR_line_MHz": 0.085}, "Ca3": {"Vzz_1e21_V_per_m2": 0.62, "asymmetry": 0.38, "isotope": "43Ca", "quadrupole_coupling_size_MHz": 0.611, "highest_NQR_line_MHz": 0.129}, "Ca4": {"Vzz_1e21_V_per_m2": -1.34, "asymmetry": 0.78, "isotope": "43Ca", "quadrupole_coupling_size_MHz": 1.33, "highest_NQR_line_MHz": 0.266}, "Cu": {"Vzz_1e21_V_per_m2": -4.5, "asymmetry": 0.66, "Vzz_axis": "along b", "isotope": "63Cu", "quadrupole_coupling_size_MHz": 23.9, "highest_NQR_line_MHz": 12.8}, "Al1": {"Vzz_1e21_V_per_m2": 2.25, "asymmetry": 0.77, "isotope": "27Al", "quadrupole_coupling_size_MHz": 7.99, "highest_NQR_line_MHz": 2.2}, "Al2": {"Vzz_1e21_V_per_m2": 2.48, "asymmetry": 0.03, "isotope": "27Al", "quadrupole_coupling_size_MHz": 8.79, "highest_NQR_line_MHz": 2.64}, "Al3": {"Vzz_1e21_V_per_m2": 2.47, "asymmetry": 0.17, "isotope": "27Al", "quadrupole_coupling_size_MHz": 8.75, "highest_NQR_line_MHz": 2.61}}}, "ground_state": {"method": "r²SCAN", "program": "dft", "energy_above_hull_meV_per_atom": 65, "magnetic_order": "none"}, "notes_on_the_results": {"notes": ["By Löwdin's projections, Cu's d orbitals hold 9.76 electrons, and dxy + dx²−y² − (dxz + dyz)/2 − dz² is +0.04, with z along the axis of Vzz. These counts move charge from anions to cations, so they compare only between sites with like neighbours, and to about 0.03 electron. A positive imbalance makes Vzz more positive, but uneven p orbitals, which aren't counted, often outweigh it.", "At Ca1, Ca2, Ca3, Ca4, Al1, Al2 and Al3, a coarser mesh of k-points may change the gradient by up to a quarter, or by 0.04 × 10²¹ V/m² where it is small.", "Where the asymmetry is near 1, Vzz's sign and axis say little."]}, "run_times": {"this_property": ["r²SCAN single point with electric field gradients, 2 runs (8 atoms): 16 s (880 k-points) and 22 s (1,820 k-points) on 16 vCPUs (AMD EPYC).", "r²SCAN single point (8 atoms, 384 k-points): 37 s on 4 vCPUs (AMD EPYC).", "Together these used 13 vCPU-minutes."]}}